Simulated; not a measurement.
{"formula": "FrRb2SiF7", "space_group": "P4/mbm", "property": "spin–orbit splittings at the band edges", "method": {"name": "r²SCAN with spin–orbit coupling", "program": "dft", "known_error": "In our tests on 11 semiconductors with no atom heavier than tellurium, r²SCAN's split-off energies were typically 5% under the measured ones (in Carrier and Wei, arXiv:cond-mat/0403409), while its gaps are usually too narrow, and its spin splittings have had only one test against measurement (Sakano et al., arXiv:1205.3005)."}, "notes": ["The bands, and so the gap, were made self-consistent with spin–orbit coupling, with no atom moved.", "The crystal has an inversion, which with time reversal keeps every level twofold, so no band's spins are split.", "The remaining notes are on the crystal's structure and ground state.", "Nearly all the compounds of Fr from which the hull is built are copies of like elements' compounds, so a missing competing phase is likelier than usual.", "The gap of a halide in r²SCAN is typically 25 to 35% too narrow, by our tests.", "With spin–orbit coupling a gap in r²SCAN is usually too narrow, so it needn't be nearer the real one than the gap without."], "structure": {"cell": {"a": 8.111, "c": 5.89}, "sites": [["Fr", "2a", 0, 0, 0], ["Rb", "4h", 0.1939, 0.6939, 0.5], ["Si", "2d", 0, 0.5, 0], ["F", "2b", 0, 0, 0.5], ["F", "4g", 0.1472, 0.6472, 0], ["F", "8k", 0.3958, 0.8958, 0.2062]], "relaxed_in": "r²SCAN", "starting_structure": "a guess, made by putting other elements into another crystal's structure, with its cell estimated from like compounds, by learned potentials and a fit to DFT's volumes"}, "values": {"r²SCAN_gap_without_the_coupling_eV": 6.13, "r²SCAN_gap_with_the_coupling_eV": 6.03, "valence_top_at": "Γ", "conduction_bottom_at": "Γ", "valence_spin_splitting_meV": 0, "valence_spin_splitting_coefficient_α_eV_Å": 0, "conduction_spin_splitting_meV": 0, "conduction_spin_splitting_coefficient_α_eV_Å": 0}, "ground_state": {"method": "r²SCAN", "program": "dft", "energy_above_hull_meV_per_atom": 0, "magnetic_order": "none"}, "notes_on_the_results": {"notes": ["Without the coupling, neither edge is a threefold level that lies clear of the other bands, so no split-off energy is given."]}, "run_times": {"this_property": ["r²SCAN+SOC single point with band energies (22 atoms, 24 k-points, with a search for the band edges over many further k-points): 2.9 min on 16 vCPUs (AMD EPYC)."]}}